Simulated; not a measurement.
{"formula": "Dy3NSe3", "space_group": "Pnma", "property": "band gap under pressure", "method": {"name": "r²SCAN, from cells of slightly less and more volume with the shape and atoms relaxed, at 0 K", "program": "our DFT code", "known_error": "In our tests of r²SCAN on nine mostly stiff crystals without moments, the gap's dE/d ln V was on average 1.0 eV from the measured one and its dE/dP 7 meV per GPa, though a soft crystal's error per GPa can be many times that; none of those tests used our PAW files with 4f in the core."}, "notes": ["With 4f held in the core, the band edges are those of the other electrons, and the real crystal may have a 4f level between them.", "The remaining notes are on the crystal's structure and ground state.", "A real form can lie above another if it is made at high pressure or temperature. DFT can also misrank two forms, as r²SCAN puts rutile above anatase, and hcp Co above bcc.", "Dy is calculated as trivalent, with its 4f electrons held in the core, so their moment and levels are left out. Its PAW file is pslibrary's, regenerated with an added f projector that was set by agreement with VASP.", "The gap in r²SCAN is typically 20 to 30% too narrow, by our tests."], "caution": "The crystal's structure or ground state is in some doubt; see the notes after the results.", "structure": {"cell": {"a": 12.515, "b": 3.93, "c": 13.151}, "sites": [["Dy", "4c", 0.0449, 0.25, 0.1496], ["Dy", "4c", 0.0602, 0.25, 0.6337], ["Dy", "4c", 0.2008, 0.25, 0.8566], ["N", "4c", 0.0336, 0.25, 0.7967], ["Se", "4c", 0.0981, 0.25, 0.3988], ["Se", "4c", 0.2777, 0.25, 0.1868], ["Se", "4c", 0.3711, 0.25, 0.4927]], "relaxed_in": "r²SCAN", "starting_structure": "a calculated one from the Materials Project"}, "values": {"gap_slope_with_pressure_meV_per_GPa": -59.5, "gap_slope_with_log_volume_eV": 3.85, "least_direct_gap_slope_with_log_volume_eV": 3.85, "hydrostatic_bulk_modulus_GPa": 64.7}, "ground_state": {"method": "r²SCAN", "program": "our DFT code", "energy_above_hull_meV_per_atom": 12, "band_gap_eV": 1.54, "magnetic_order_without_4f_moments": "none"}, "notes_on_the_results": {"notes": ["With 2% less and more volume (steps of 0.02 in ln V), and the shape and atoms relaxed, the pressure changes by +1.37 and −1.22 GPa, which is a bulk modulus of 64.7 GPa. Each 1% of volume changes a by 0.36%, b by 0.25% and c by 0.40%.", "The r²SCAN gap changes by −81 meV when squeezed and by +73 meV when stretched, so dE/d ln V is 3.85 eV and dE/dP is −59.5 meV per GPa.", "The gap stays direct, so the least direct gap has nearly the same slope.", "The remaining notes are on the crystal's structure and ground state.", "The crystal lies 12 meV per atom above another structure of this formula, one built by analogy with a form of Ho₃NSe₃, in space group C2/c."]}, "run_times": {"this_property": ["Our DFT code, r²SCAN relaxation in a fixed cell, 6 runs (28 atoms, 56 k-points): from 36 s (3 steps) to 1.8 min (6 steps) on 16 vCPUs, summing to 6.9 min.", "Our DFT code, r²SCAN single point with band energies, 3 runs (28 atoms, 20 k-points, bands at 14 k-points): 21 to 30 s each on 16 vCPUs (Intel Xeon), summing to 74 s.", "Together these used 2.2 vCPU-hours."]}}